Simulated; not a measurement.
{"title": "The residual resistivity of NiSi (MnP type) with Mo on sites of Ni, 6.2 for each 100 of all its sites, which is 12% of its Ni sites", "composition, at.%": {"Ni": 43.8, "Si": 50.0, "Mo": 6.2}, "the perfect crystal": "NiSi (MnP type), Pnma (62)", "series": ["The residual resistivity of NiSi (MnP type) with Mo on sites of Ni", "The residual resistivity of NiSi (MnP type) with defects, about 6 for each 100 of all the crystal's sites", "The residual resistivity of silicides with Mo on sites of the other element, about 6 for each 100 of all the crystal's sites"], "method": "The Kubo–Greenwood formula, summed by our own script on the levels and velocities of plane-wave PAW DFT in VASP 6.6.1, in r²SCAN, PBEsol and LDA, all on structures that PBEsol relaxed at 400 eV on 2×2×2 k-points. Each method has one self-consistent run on each cell, on 8 other inequivalent k-points, at 400 eV, with a Gaussian smearing of 0.1 eV and the PBE PAW datasets Si, Ni and Mo. These cells have no spin, since PBEsol, begun with parallel moments, had kept none over 0.15 μB by the end of its relaxation, though its iterations can lose weak ones. A periodic cell conducts perfectly by itself, so each one's conductivity, as a mean over directions, was summed with an added scattering rate η of 0.1 to 0.5 eV (a Lorentzian's half width), and fitted to 1/(ρ + aη) + cη. The result is the cells' mean ρ, and the extrapolation is our own. The atoms are at rest, so it leaves out phonons, as well as grain boundaries, surfaces, spin–orbit coupling and localisation beyond the cell.", "structures found by": "Three supercells of different shapes each had 96 Ni and 96 Si sites. In each, 12 random Ni atoms were replaced by Mo. Each cell was shaken and relaxed on the learned potential PET-MAD, and PBEsol then relaxed its atoms and its cell. The disorder is frozen in, and wasn't annealed. We didn't calculate whether the crystal would hold so much, or would hold it in this form, so a real film may instead have other defects, clusters or a second phase.", "our tests": "We compared about 680 of our results with about 3 defects for each 100 sites, in PBEsol, with the dilute limit by another method and program, which they needn't match exactly. In hosts with ample carriers, about 530 defects with no spin gave a median of 0.99 times that limit, with four fifths between 0.78 and 1.22 times, and all between 0.3 and 2.5. Another 70 weak scatterers, whose limit is under 5 µΩ·cm, gave 0.8 to 2.3 times, and 34 that were run with spin 0.2 to 1.9. In semimetals and other hosts with few carriers, 46 gave 0.1 to 3.3 times. That leaves out the cases that we call unresolved and ten whose guests lay in another place, and no larger amount was compared. The functionals share these errors, so their spread is no bound on them.", "lab check": "This method narrowly passed its lab check on crystals. r²SCAN (or PBEsol, for three with moments) was off by a factor of 1.32 on average, where our limit for passing is 1.35, against the measured residual resistivities of 21 crystals with 2 to 26% of vacancies or solutes. It gave 0.6 to 1.3 times the measured value, but 3.5 times for one nitride whose perfect crystal is unstable. It put in the right order all ten pairs that differ only in amount, and whose measured values differ by over 20%. None had interstitials or exchanged atoms, and none was of NiAl, TiN, Ru, Mo, Rh or Ir.", "doubts": ["Some of these results are doubtful; see the notes after them."], "results": {"r²SCAN": {"the residual resistivity, in µΩ·cm": 160, "the same from each cell alone, µΩ·cm": [171, 159, 151], "the same from η of 0.2 to 0.6 eV, µΩ·cm": 163, "the same for the perfect crystal, which should give zero, µΩ·cm": 0.9, "states at the Fermi level, per eV and atom": 0.31, "the perfect crystal's states there": 0.26}, "PBEsol": {"the residual resistivity, in µΩ·cm": 160, "the same from each cell alone, µΩ·cm": [168, 158, 152], "the same from η of 0.2 to 0.6 eV, µΩ·cm": 162, "the same for the perfect crystal, which should give zero, µΩ·cm": 1.0, "states at the Fermi level, per eV and atom": 0.33, "the perfect crystal's states there": 0.27}, "LDA": {"the residual resistivity, in µΩ·cm": 159, "the same from each cell alone, µΩ·cm": [167, 157, 152], "the same from η of 0.2 to 0.6 eV, µΩ·cm": 161, "the same for the perfect crystal, which should give zero, µΩ·cm": 0.9, "states at the Fermi level, per eV and atom": 0.33, "the perfect crystal's states there": 0.27}}, "the methods' range, as % of their mean": 1, "the resistivity over the number of defects for each 100 of all the sites, µΩ·cm": {"r²SCAN": 26, "PBEsol": 26, "LDA": 25}, "each element's rough share of the states at the Fermi level within the atoms' spheres, in r²SCAN, %": {"Ni": 65, "Si": 15, "Mo": 21}, "the relaxed cells, in PBEsol": {"density, g/cm³": 6.19, "the perfect crystal's density, g/cm³": 6.09, "swelling over the perfect crystal with as many sites, % by volume (unsure by 0.5 points or more)": 3.6, "the largest principal strain of any cell against the perfect crystal, at equal volumes, % (unsure by up to 2 points)": 6.3, "rms move of the atoms from their sites, Å": 0.15, "shortest and typical distance from an atom of the first element to the nearest of the second, Å": {"Mo–Mo": [2.51, 3.45], "Mo–Ni": [2.61, 2.7], "Mo–Si": [2.35, 2.4], "Ni–Ni": [2.5, 2.65], "Ni–Si": [2.2, 2.28], "Si–Si": [2.41, 2.59]}}, "the first cell": {"vectors, Å": [[-0.04, 6.418, -11.539], [-10.669, -6.402, -5.797], [-10.618, 6.392, 5.717]], "atoms, Å": [["Si", -14.98, 0.75, -5.33], ["Si", -14.25, 2.36, -2.38], ["Si", -11.59, 2.34, -0.53], ["Si", -12.29, 0.79, -3.32], ["Si", -15.06, 0.66, 0.4], ["Si", -14.37, 8.78, -8.24], ["Si", -11.72, 8.79, -6.22], ["Si", -12.36, 7.22, -9.06], ["Si", -14.93, 3.98, -11.16], ["Si", -14.22, 5.59, -8.24], ["Si", -11.64, 5.59, -6.25], ["Si", -12.33, 3.99, -9.2], ["Si", -14.94, 3.95, -5.33], ["Si", -14.27, 5.64, -2.57], ["Si", -11.51, 5.52, -0.54], ["Si", -12.41, 3.88, -3.37], ["Si", -15.1, 4.02, 0.21], ["Si", -3.71, -0.94, -2.6], ["Si", -11.52, 11.87, -6.24], ["Si", -12.35, 3.81, 2.54], ["Si", -14.98, 7.22, -5.36], ["Si", -3.76, 2.44, -8.23], ["Si", -1.01, 2.53, -6.09], ["Si", -12.48, 7.33, -3.35], ["Si", -9.75, -2.29, -5.44], ["Si", -8.92, -0.77, -2.43], ["Si", -6.38, 5.66, -12.01], ["Si", -7.05, -2.41, -3.19], ["Si", -9.72, 0.77, -11.16], ["Si", -8.98, 2.41, -8.26], ["Si", -6.34, 2.51, -6.3], ["Si", -7.04, 0.83, -9.07], ["Si", -9.62, 0.84, -5.32], ["Si", -8.89, 2.45, -2.58], ["Si", -6.11, 2.26, -0.58], ["Si", -7.02, 0.8, -3.44], ["Si", -9.68, 0.81, 0.35], ["Si", -8.96, 8.79, -8.23], ["Si", -6.32, 8.78, -6.33], ["Si", -7.1, 7.15, -9.04], ["Si", -9.7, 4.0, -11.12], ["Si", -9.05, 5.62, -8.29], ["Si", -6.35, 5.66, -6.22], ["Si", -7.04, 4.07, -9.19], ["Si", -9.66, 4.06, -5.43], ["Si", -8.92, 5.63, -2.38], ["Si", -6.25, 5.8, -0.46], ["Si", -7.04, 4.1, -3.32], ["Si", -9.72, 4.03, 0.49], ["Si", -8.91, 5.56, 3.29], ["Si", -16.89, 5.46, -11.89], ["Si", -7.1, 4.04, 2.36], ["Si", -9.72, 7.18, -5.44], ["Si", -9.0, 8.8, -2.59], ["Si", -16.89, 2.28, -6.03], ["Si", -7.0, 7.3, -3.31], ["Si", -9.78, 7.25, 0.36], ["Si", -19.56, 2.38, -2.46], ["Si", -16.75, 2.47, -0.63], ["Si", -17.61, 0.77, -3.29], ["Si", -9.69, 10.31, -5.37], ["Si", -19.68, 5.55, -8.33], ["Si", -16.86, 5.65, -6.11], ["Si", -17.76, 3.93, -9.25], ["Si", -4.56, 0.82, -5.27], ["Si", -3.76, 2.5, -2.55], ["Si", -11.52, -3.89, -6.32], ["Si", -2.22, 0.8, -3.92], ["Si", -4.18, 0.8, 0.27], ["Si", -14.24, 2.44, -14.02], ["Si", -11.61, 2.39, -12.03], ["Si", -12.36, 0.81, -14.96], ["Si", -4.47, 4.08, -11.1], ["Si", -3.63, 5.63, -8.31], ["Si", -11.67, -0.79, -12.0], ["Si", -1.74, 3.95, -9.07], ["Si", -4.47, 4.17, -5.44], ["Si", -14.35, -0.71, -8.27], ["Si", -11.63, -0.72, -6.18], ["Si", -12.46, -2.17, -9.1], ["Si", -14.98, -2.37, -5.49], ["Si", -14.26, -0.9, -2.55], ["Si", -11.59, 5.64, -12.03], ["Si", -12.28, -2.35, -3.34], ["Si", -15.04, 0.83, -11.26], ["Si", -14.18, 2.35, -8.37], ["Si", -11.59, 2.38, -6.23], ["Si", -12.31, 0.79, -9.11], ["Si", -9.9, 0.72, -16.7], ["Si", -8.97, 2.33, -13.95], ["Si", -6.37, 2.34, -12.01], ["Si", -17.65, 7.13, -9.14], ["Si", -9.78, -2.46, -11.0], ["Si", -8.92, -0.76, -8.26], ["Si", -6.39, -0.83, -6.25], ["Si", -17.66, 3.99, -3.49], ["Ni", -15.86, 0.66, -1.81], ["Ni", -13.32, 2.29, -4.71], ["Ni", -10.65, 2.5, -4.05], ["Ni", -13.29, 0.63, -1.18], ["Ni", -15.94, 7.11, -7.6], ["Ni", -10.65, 2.38, 1.76], ["Ni", -13.29, 7.19, -6.87], ["Ni", -13.3, 5.68, -10.48], ["Ni", -10.71, 5.61, -9.81], ["Ni", -13.21, 3.93, -6.94], ["Ni", -15.94, 4.09, -1.97], ["Ni", -13.39, 5.58, -4.74], ["Ni", -13.25, 4.12, -1.25], ["Ni", -5.37, 4.0, -13.3], ["Ni", -13.42, 5.21, 0.98], ["Ni", -13.35, 10.48, -6.89], ["Ni", -5.38, 0.8, -7.53], ["Ni", -13.45, 8.91, -4.75], ["Ni", -10.74, 8.7, -4.06], ["Ni", -10.59, 4.0, -13.34], ["Ni", -8.05, -0.92, -4.68], ["Ni", -5.47, -0.9, -4.04], ["Ni", -8.0, 4.01, -12.59], ["Ni", -10.6, 0.77, -7.58], ["Ni", -8.04, 2.38, -10.46], ["Ni", -5.43, 2.42, -9.78], ["Ni", -7.95, 0.86, -6.87], ["Ni", -10.54, 0.84, -1.88], ["Ni", -8.0, 2.49, -4.76], ["Ni", -5.45, 2.54, -4.07], ["Ni", -7.92, 0.92, -1.17], ["Ni", -10.66, 7.24, -7.61], ["Ni", -8.08, 2.26, 1.14], ["Ni", -8.02, 7.14, -6.9], ["Ni", -10.65, 3.97, -7.64], ["Ni", -8.09, 5.66, -10.5], ["Ni", -5.38, 5.79, -9.83], ["Ni", -8.0, 4.07, -6.95], ["Ni", -10.56, 3.86, -1.8], ["Ni", -8.01, 5.69, -4.67], ["Ni", -5.41, 5.72, -4.01], ["Ni", -10.62, 10.23, -7.55], ["Ni", -8.05, 5.78, 1.09], ["Ni", -16.01, -0.92, -4.04], ["Ni", -7.94, 10.46, -6.89], ["Ni", -10.62, 7.36, -1.81], ["Ni", -8.03, 8.73, -4.82], ["Ni", -15.98, 2.38, -9.89], ["Ni", -7.98, 7.32, -1.11], ["Ni", -21.05, 0.74, -1.62], ["Ni", -18.71, 2.27, -4.66], ["Ni", -15.94, 2.34, -3.91], ["Ni", -10.66, 10.38, -1.81], ["Ni", -18.76, 5.55, -10.46], ["Ni", -15.97, 5.49, -9.77], ["Ni", -5.28, 0.68, -1.96], ["Ni", -2.9, 2.75, -4.73], ["Ni", -5.28, 7.15, -7.59], ["Ni", -13.23, -3.94, -4.74], ["Ni", -10.7, -3.92, -4.0], ["Ni", -13.27, 0.81, -12.72], ["Ni", -5.37, 4.13, -7.65], ["Ni", -2.69, 5.54, -10.48], ["Ni", -10.8, -0.92, -15.49], ["Ni", -2.68, 4.03, -6.92], ["Ni", -5.24, 4.12, -1.86], ["Ni", -13.42, -0.68, -10.54], ["Ni", -10.7, -0.78, -9.76], ["Ni", -13.3, -2.37, -6.95], ["Ni", -15.97, 4.02, -13.36], ["Ni", -13.31, -0.78, -4.72], ["Ni", -10.64, -0.76, -3.98], ["Ni", -13.22, 4.02, -12.66], ["Ni", -15.89, 0.97, -7.61], ["Ni", -13.32, 2.31, -10.54], ["Ni", -10.67, 2.39, -9.8], ["Ni", -13.25, 0.82, -6.9], ["Ni", -10.68, 0.79, -13.38], ["Ni", -16.06, 2.44, 1.7], ["Ni", -7.99, 0.64, -12.63], ["Ni", -10.64, -2.15, -7.57], ["Ni", -8.06, -0.72, -10.41], ["Ni", -15.98, 5.64, -4.0], ["Ni", -7.95, -2.39, -6.97], ["Mo", -13.43, 2.36, 0.93], ["Mo", -15.95, 3.9, -7.62], ["Mo", -10.77, 5.61, -3.89], ["Mo", -10.89, 5.7, 1.95], ["Mo", -13.28, 7.19, -0.99], ["Mo", -5.36, 2.39, 1.75], ["Mo", -7.81, 3.95, -0.93], ["Mo", -18.48, 0.77, -0.94], ["Mo", -18.56, 3.98, -6.84], ["Mo", -10.97, -4.08, -9.48], ["Mo", -2.39, 0.76, -1.44], ["Mo", -8.07, -3.98, -4.77]]}, "notes_on_the_results": {"doubts": ["A cell changed its shape by 6%, which a film's surroundings might not allow."]}, "run_times": ["relaxations with the learned potential PET-MAD, and not DFT, 4 runs (192 atoms): 35 to 1,621 s each on 4 vCPUs (AMD EPYC).", "PBEsol test for moments, in VASP, 4 runs (192 atoms): 892 to 2,106 s each on 32 vCPUs (AMD EPYC, Intel Xeon).", "PBEsol relaxation, in VASP, 6 runs (192 atoms): 618 to 6,430 s each on 32 vCPUs (AMD EPYC, Intel Xeon).", "r²SCAN single point with optical matrix elements, in VASP, 6 runs (192 atoms): 1,381 to 10,730 s each on 32 vCPUs (AMD EPYC, Intel Xeon).", "PBEsol single point with optical matrix elements, in VASP, 6 runs (192 atoms): 1,241 to 2,300 s each on 32 vCPUs (AMD EPYC, Intel Xeon).", "LDA single point with optical matrix elements, in VASP, 6 runs (192 atoms): 884 to 2,180 s each on 32 vCPUs (AMD EPYC, Intel Xeon)."]}